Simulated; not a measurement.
{"formula": "CsAcAu2Sb2", "space_group": "P-3m1", "property": "band gap", "method": {"name": "HSE06, without phonons or spin–orbit coupling, but for the values that name the coupling", "program": "dft", "known_error": "In our tests HSE06 closed several narrow gaps, of up to 0.3 eV, and an optical one of 0.75 eV. A zero can also be false where the real crystal has a lower symmetry."}, "values": {"band_gap_eV": 0.0, "band_gap_with_spin_orbit_eV": 0.0}, "structure": {"cell": {"a": 4.736, "c": 10.016}, "sites": [["Cs", "1a", 0, 0, 0], ["Ac", "1b", 0, 0, 0.5], ["Au", "2d", "1/3", "2/3", 0.2989], ["Sb", "2d", "1/3", "2/3", 0.7195]], "relaxed_in": "r²SCAN+rVV10", "starting_structure": "a calculated one from the Alexandria database"}, "ground_state": {"method": "r²SCAN+rVV10", "program": "dft", "energy_above_hull_meV_per_atom": 0, "band_gap_eV": 0.0, "band_gap_with_spin_orbit_eV": 0.0, "magnetic_order": "none"}, "notes_on_the_results": {"notes": ["The valence and conduction bands overlap, by at least 0.37 eV.", "When HSE06 is made self-consistent with spin–orbit coupling, any gap is still under 0.05 eV."]}, "run_times": {"this_property": ["HSE06 single point with band energies (6 atoms, 108 k-points, bands at 4 k-points): 52 s on 16 vCPUs (Intel Xeon).", "HSE06+SOC single point with band energies (6 atoms, 108 k-points, bands at 2 k-points): 66 min on 32 vCPUs (Intel Xeon).", "Together these used 36 vCPU-hours."]}}